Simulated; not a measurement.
{"material": "amorphous Zr₇₈La₂₂ oxide", "nominal_atomic_percent": {"La": 7.61, "O": 65.4, "Zr": 26.99}, "how_its_cells_were_made": "The learned potential PET-MAD-S 1.6 cooled 6 melts of about 103 atoms (starting temperature 3600 to 4400 K) at 80 to 97 K/ps, with its pressure corrected to DFT's, to 45% of their starting temperature, and then to 300 K in a few ps. VASP, in r²SCAN+rVV10 without spin, then relaxed each glass's atoms and volume at 0 K. Springs kept the hot anions from pairing. So fast a quench leaves more disorder than a real glass has, and the composition may really crystallise or unmix.", "cell": "Number 2 of 6. One cell's values scatter about the glass's.", "atoms_in_the_cell": {"La": 8, "O": 66, "Zr": 27}, "structure": {"method": "A learned potential's quench, last relaxed in r²SCAN+rVV10 by our DFT code.", "cubic_cell_side_angstrom": 11.125, "positions_angstrom": {"La": [[5.89, 8.83, 2.21], [8.74, 3.61, 8.54], [2.51, 10.66, 3.16], [9.09, 7.96, 8.72], [9.06, 11.07, 3.24], [10.99, 5.34, 10.93], [6.33, 11.09, 9.74], [4.62, 2.87, 0.43]], "O": [[1.88, 1.18, 5.44], [1.93, 2.52, 1.13], [1.0, 9.61, 5.03], [5.56, 6.55, 1.21], [3.84, 4.71, 2.16], [8.97, 7.25, 10.99], [4.49, 0.6, 0.03], [2.9, 3.97, 4.81], [5.29, 8.35, 6.73], [3.69, 10.27, 6.1], [9.73, 8.48, 3.76], [6.58, 5.61, 5.17], [7.33, 6.64, 2.84], [3.02, 2.34, 9.7], [4.24, 7.15, 8.62], [5.15, 1.4, 5.67], [5.83, 3.44, 4.15], [4.19, 6.45, 3.95], [6.87, 8.72, 4.51], [8.19, 9.44, 1.79], [6.84, 4.68, 7.72], [3.35, 8.58, 2.57], [10.02, 0.5, 5.42], [9.31, 1.03, 0.45], [2.53, 9.29, 9.43], [2.81, 7.04, 0.27], [10.09, 5.56, 8.54], [9.57, 5.98, 1.77], [5.03, 10.59, 3.63], [2.18, 10.36, 0.72], [0.67, 0.82, 10.27], [0.21, 0.45, 2.52], [1.11, 5.13, 6.25], [9.94, 3.25, 1.85], [10.93, 2.51, 7.29], [2.3, 7.45, 6.77], [1.77, 0.48, 8.0], [7.8, 2.56, 6.48], [6.95, 10.56, 7.28], [10.21, 10.46, 7.85], [1.54, 6.63, 4.09], [4.58, 4.81, 10.18], [4.94, 2.68, 7.81], [1.18, 5.05, 2.01], [10.61, 9.44, 0.01], [0.55, 3.24, 3.86], [6.73, 2.21, 10.64], [1.68, 4.71, 9.01], [0.52, 7.34, 9.65], [8.49, 4.44, 10.81], [7.8, 7.32, 6.88], [2.46, 2.92, 7.28], [8.59, 1.22, 8.76], [4.42, 5.19, 6.87], [10.79, 3.16, 10.2], [7.35, 0.31, 4.85], [3.87, 1.85, 2.83], [0.68, 7.76, 1.69], [6.76, 4.2, 1.64], [9.83, 5.97, 4.6], [5.35, 8.97, 10.97], [10.7, 7.68, 6.81], [8.26, 9.82, 9.83], [4.27, 10.94, 8.5], [7.25, 1.48, 2.36], [6.7, 6.69, 9.66]], "Zr": [[3.53, 8.88, 7.63], [0.72, 6.3, 7.9], [5.72, 1.42, 3.69], [6.07, 6.55, 7.65], [2.48, 3.41, 2.87], [1.07, 2.47, 8.94], [2.69, 6.73, 2.31], [7.98, 7.04, 4.81], [0.1, 7.78, 4.91], [9.79, 11.03, 9.86], [6.04, 3.52, 6.25], [3.69, 4.16, 8.58], [1.09, 3.12, 5.79], [0.52, 11.0, 6.41], [3.0, 5.9, 5.48], [8.44, 0.65, 6.74], [10.6, 4.84, 3.08], [2.85, 0.15, 10.14], [1.42, 8.63, 11.07], [8.05, 2.69, 0.9], [4.73, 7.15, 10.56], [7.56, 5.94, 0.58], [9.74, 8.2, 1.5], [5.76, 5.27, 3.18], [5.83, 10.05, 5.61], [0.11, 1.73, 1.04], [3.6, 1.14, 7.0]]}}, "density": {"method": "The volume that VASP's r²SCAN+rVV10 gave after the learned potential's quench.", "known_error": "It was 4% from the measured density (root mean square) in 45 oxide glasses and dense films.", "g_per_cm3": 5.58}, "thermal_conductivity": {"method": "Calculated by the harmonic theory of Allen and Feldman, in r²SCAN+rVV10 without spin, by our plane-wave PAW DFT code. That relaxed the cell's atoms again at its volume, to 0.003 eV/Å, and found its force constants by perturbation theory, at 500 eV and Γ. They were interpolated to 4×4×4 wavevectors, with the long-ranged forces of the Born charges. A mode's diffusivity sums its couplings to the others by the heat flux, and we gave that sum's delta function a Gaussian's standard deviation of 1 meV, which is four spacings of the lower half of the modes. The modes have Bose–Einstein statistics, and the structure is frozen at every temperature. Anharmonicity, the long free paths of sound waves, any electrons' heat and a film's interfaces are left out.", "known_error": "It usually reads low, and it failed its check on films. For about 55 bulk oxide glasses at room temperature, it gave a median 0.8 of the measured value, and 0.65 to 1.1 for eight in ten. About a quarter of those were measured as diffusivities, which we multiplied by our own heat capacities. For 19 oxide and nitride films the median was 0.8 too, but that range was 0.5 to 1.6, and it predicted the changes between one laboratory's films no better than assuming none. In–Zn and In–Ga–Zn oxides read 0.45 to 0.75, and no oxide of Hf or Zr could be checked. Other temperatures are nearly unchecked, and the cold values can be much lower still, as Si₃N₄'s was at 100 K.", "at_300_k_w_per_m_k": 0.866, "along_x_y_and_z_at_300_k_w_per_m_k": [0.831, 0.848, 0.918], "by_temperature_w_per_m_k": {"100 K": 0.436, "150 K": 0.606, "200 K": 0.726, "250 K": 0.808, "300 K": 0.866, "400 K": 0.935, "500 K": 0.973, "600 K": 0.995}}, "dielectric_response": {"method": "Perturbation theory in r²SCAN+rVV10 by our DFT code, on a shifted 2×2×2 mesh, with the ions' part from the harmonic modes at Γ. One soft mode can dominate that part in a cell.", "known_error": "These weren't themselves checked against measurements. In 356 oxide cells both constants were a median 2% above those of a method in VASP, whose static constant erred by about 25% against measured oxides. That one was 1.6 to 1.8 times too high for five of nine films with much La or Zr, and only 0.4 to 0.6 of the four highest measured constants, those of Nb₂O₅, SrTa₂O₆, LaLuO₃ and a bismuth borate.", "electronic_dielectric_constant": 4.49, "static_dielectric_constant": 22.4, "mean_born_charges_e": {"La": 4.32, "O": -2.59, "Zr": 5.05}}, "run_times": ["r²SCAN+rVV10 relaxation, perturbation theory with a field and Allen–Feldman sums in our DFT code (101 atoms): 595 s on 16 vCPUs (AMD EPYC)."]}